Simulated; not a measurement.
{"formula": "Cs6CmS4", "space_group": "P6_3mc", "property": "altermagnetism and spin splitting", "method": {"name": "r²SCAN+rVV10", "program": "dft", "known_error": "Its classing of a given order agreed with a second analysis for all 137 antiferromagnets in our tests, and r²SCAN overstated the largest splitting by 40% in the one metal that we set against photoemission (Yang et al., arXiv:2405.12575)."}, "notes": ["In the calculated order, spins are opposed in all of the Cm–Cm pairs at 7.67 Å and in none at 8.33 Å. The real crystal's pattern can be another.", "The splittings leave out spin–orbit coupling, and are between each band and the same band of the other spin at its k-point. A mean splitting is over a mesh of 251 k-points that is skewed to keep off the planes where symmetry allows no splitting. Bands are paired in order of energy, which understates a splitting where they cross.", "The remaining notes are on the crystal's structure and ground state.", "Nearly all the compounds of Cm from which the hull is built are copies of like elements' compounds, so a missing competing phase is likelier than usual.", "r²SCAN+rVV10 can choose the wrong magnetic order, or give one to a crystal that really has none."], "caution": "The crystal's structure or ground state is in some doubt; see the notes after the results.", "structure": {"cell": {"a": 11.149, "c": 8.332}, "sites": [["Cs", "6c", 0.1331, 0.8669, 0], ["Cs", "6c", 0.469, 0.531, 0.3005], ["Cm", "2b", "1/3", "2/3", 0.7047], ["S", "2b", "1/3", "2/3", 0.0229], ["S", "6c", 0.2045, 0.7955, 0.5974]], "relaxed_in": "r²SCAN+rVV10", "starting_structure": "a guess, made by putting other elements into another crystal's structure, with its cell estimated from like compounds, by learned potentials and a fit to DFT's volumes"}, "values": {"is_altermagnet": true, "largest_spin_moment_within_a_sphere_μB": 6.63, "wave_type": "g", "mean_splitting_in_the_top_1_eV_of_filled_states_eV": 0.0, "mean_splitting_in_the_bottom_1_eV_of_empty_states_eV": 0.008, "largest_splitting_in_those_filled_states_eV": 0.002, "is_clearly_below_other_sorts_of_order": true, "best_other_order_less_best_altermagnet_meV_per_magnetic_atom": 6.0}, "ground_state": {"method": "r²SCAN+rVV10", "program": "dft", "energy_above_hull_meV_per_atom": 5, "magnetic_order": "antiferromagnetic"}, "notes_on_the_results": {"notes": ["It is an altermagnet, of g-wave type. No translation or inversion takes one spin's atoms to the other's, but a sixfold screw rotation does. So the two spins' bands are split, with a sign that changes across four surfaces through Γ. Of the orders that were searched, the best that isn't an altermagnet lies 6 meV per Cm higher. That compares the best order of each sort on the structure and k-points of the search's rougher runs, and so leaves out what each gains by relaxing. An order that alternates from cell to cell is no altermagnet. For each of the 3 distinct ways to double the cell, the one that is most like this order was also run, with no atom moved from this order's own relaxed structure. The lowest of those, which alternates across the (001) planes, lies 22 meV per Cm higher. The energy that is given for the best other order counts the lowest of the doubled cells too.", "The remaining notes are on the crystal's structure and ground state.", "At its size, the gap in r²SCAN+rVV10 is typically 20 to 40% too narrow, by our tests, and can be under half the real one."]}, "run_times": {"this_property": ["r²SCAN+rVV10 single point with band energies (22 atoms, 80 k-points, bands at 125 k-points, spin-polarised): 8.6 min on 16 vCPUs (Intel Xeon).", "r²SCAN+rVV10 single point, 4 runs (spin-polarised): from 49 s (22 atoms, 4×4×4 k-mesh) to 9.8 min (44 atoms, 32 k-points) on 16 vCPUs, summing to 22 min.", "Together these used 8.2 vCPU-hours."]}}